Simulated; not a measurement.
{"formula": "K2Zr(C2O4)3·2H2O", "space_group": "C2/c", "property": "spin–orbit splittings at the band edges", "method": {"name": "r²SCAN with spin–orbit coupling", "program": "dft", "known_error": "In our tests on 11 semiconductors with no atom heavier than tellurium, r²SCAN's split-off energies were typically 5% under the measured ones (in Carrier and Wei, arXiv:cond-mat/0403409), while its gaps are usually too narrow, and its spin splittings have had only one test against measurement (Sakano et al., arXiv:1205.3005)."}, "notes": ["The bands, and so the gap, were made self-consistent with spin–orbit coupling, with no atom moved.", "The crystal has an inversion, which with time reversal keeps every level twofold, so no band's spins are split.", "Coordinates of k are in the reciprocal axes of the conventional cell.", "The remaining notes are on the crystal's structure and ground state.", "The gap in r²SCAN+rVV10 is typically 20 to 30% too narrow, by our tests."], "structure": {"cell": {"a": 14.808, "b": 10.304, "c": 9.176, "beta": 101.8}, "sites": [["K", "8f", 0.2567, 0.0933, 0.1272], ["Zr", "4e", 0, 0.3217, 0.25], ["H", "8f", 0.0742, 0.2036, 0.9356], ["H", "8f", 0.1134, 0.1523, 0.8016], ["C", "8f", 0.0505, 0.4849, 1.0009], ["C", "8f", 0.0946, 0.1493, 0.5072], ["C", "8f", 0.1589, 0.1516, 0.3946], ["O", "8f", 0.023, 0.2221, 0.4667], ["O", "8f", 0.0812, 0.4723, 0.3918], ["O", "8f", 0.0928, 0.4204, 0.108], ["O", "8f", 0.1129, 0.0837, 0.6207], ["O", "8f", 0.1234, 0.2123, 0.2731], ["O", "8f", 0.13, 0.1996, 0.8951], ["O", "8f", 0.2348, 0.1003, 0.421]], "relaxed_in": "r²SCAN+rVV10", "starting_structure": "a calculated one from the Materials Cloud three-dimensional crystals database, as copied in the data set Massive Atomic Diversity"}, "values": {"r²SCAN_gap_without_the_coupling_eV": 3.15, "r²SCAN_gap_with_the_coupling_eV": 3.15, "valence_top_at": "near k = (0, 0.58, 0)", "conduction_bottom_at": "Γ", "valence_spin_splitting_meV": 0, "valence_spin_splitting_coefficient_α_eV_Å": 0, "conduction_spin_splitting_meV": 0, "conduction_spin_splitting_coefficient_α_eV_Å": 0}, "ground_state": {"method": "r²SCAN+rVV10", "program": "dft", "energy_above_hull_meV_per_atom": 57, "magnetic_order": "none"}, "notes_on_the_results": {"notes": ["Without the coupling, neither edge is a threefold level that lies clear of the other bands, so no split-off energy is given."]}, "run_times": {"this_property": ["r²SCAN single point, 2 runs (54 atoms): 10 s (18 k-points) and 17 s (60 k-points) on 16 vCPUs (AMD EPYC).", "r²SCAN single point with band energies, 2 runs (54 atoms, 18 k-points): 21 s (bands at 34 k-points) and 29 s (bands at 53 k-points) on 16 vCPUs (AMD EPYC).", "r²SCAN+SOC single point with band energies (54 atoms, 18 k-points, with a search for the band edges over many further k-points): 34 s on 16 vCPUs (AMD EPYC).", "Together these used 30 vCPU-minutes."]}}